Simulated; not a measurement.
{"formula": "Ag2NiF6", "space_group": "P4_2/mnm", "property": "magnetic moments under pressure", "method": {"name": "r²SCAN+U (U = 2.4 eV on Ni), from cells of slightly less and more volume with the shape and atoms relaxed, at 0 K", "program": "dft", "known_error": "In our tests of r²SCAN on three strongly magnetic metals, the net moment's fall with pressure was within 12% of the measured one in two of them, but three times too small in YFe₂, and in 29 crystals whose d ln m/d ln V was 1 or more, another meta-GGA found no magnetic order in half, and typically differed by a factor of two in the rest."}, "notes": ["The remaining notes are on the crystal's structure and ground state.", "r²SCAN+U can choose the wrong magnetic order, or give one to a crystal that really has none."], "caution": "Some of these results are doubtful; see the notes after them.", "values": {"log_moment_slope_with_log_volume": 0.15, "hydrostatic_bulk_modulus_GPa": 98.0}, "structure": {"cell": {"a": 4.803, "c": 10.381}, "sites": [["Ag", "4e", 0, 0, 0.3365], ["Ni", "2a", 0, 0, 0], ["F", "4f", 0.2819, 0.2819, 0], ["F", "8j", 0.3067, 0.3067, 0.3503]], "relaxed_in": "r²SCAN+U (U = 2.4 eV on Ni)", "starting_structure": "a calculated one from the Alexandria database"}, "ground_state": {"method": "r²SCAN+U", "program": "dft", "energy_above_hull_meV_per_atom": 50, "magnetic_order": "ferrimagnetic", "kind_of_order_is_decided_in_this_method": false}, "notes_on_the_results": {"notes": ["With 2% less and more volume (steps of 0.02 in ln V), and the shape and atoms relaxed, in the same magnetic order, the pressure changes by +2.05 and −1.87 GPa, which is a bulk modulus of 98.0 GPa. Each 1% of volume changes a by 0.43% and c by 0.14%.", "The integral of the spin density's size, which is 0.40 μB per atom, changes by −0.29% when squeezed and by +0.29% when stretched, so d ln m/d ln V is 0.15.", "Its elastic constants didn't settle whether the structure is mechanically stable, and these results are for it with its symmetry kept.", "The remaining notes are on the crystal's structure and ground state.", "The crystal comes out as a metal with its U, which suits insulators: a U favours moments, and an order of charges or orbitals that would open a gap can be missed."]}, "run_times": {"this_property": ["r²SCAN+U relaxation in a fixed cell, 5 runs (18 atoms, 384 k-points, spin-polarised): from 22 s (1 step) to 45 s (4 steps) on 16 vCPUs, summing to 2.6 min."]}}